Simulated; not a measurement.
{"formula": "C18H24O2", "space_group": "P-1", "property": "refractive index and optical absorption", "method": {"name": "r²SCAN+rVV10 by independent particles, moved to HSE06's gap, without excitons, local fields, phonons or spin–orbit coupling", "program": "dft", "known_error": "In our tests on three crystals of molecules or rare-gas atoms the refractive index was 6 to 9% too high, partly because their relaxed cells are denser than the measured ones."}, "notes": ["Local fields, which are strong in a molecule or a molecular ion, would lower the index most along its bonds, and can halve the birefringence, though they hardly changed a carbonate's.", "The onsets rest on HSE06's gap, which is too narrow in such crystals, and leave out excitons, which lower a real edge and so take back much of that error, or reverse it. In our two tests, that gap lay 0.3 and 0.4 eV above the measured edge of absorption.", "Coordinates of k are in the reciprocal axes of the conventional cell.", "The remaining notes are on the crystal's structure and ground state.", "In a crystal of molecules, the gap in r²SCAN+rVV10 was typically 35 to 45% narrower than by G₀W₀ in our tests."], "values": {"refractive_index_at_long_wavelengths": 1.76, "electronic_permittivity": 3.11, "refractive_index_at_589_nm": 1.82, "refractive_index_at_589_nm_by_polarisation": {"at 60° from a": 1.57, "at 26° from c": 1.91, "at 26° from b": 1.97}, "birefringence_at_long_wavelengths": 0.33, "birefringence_at_589_nm": 0.398, "abbe_number": 16, "onset_of_direct_absorption_at_1_per_μm_eV": 3.67, "onset_above_band_gap_eV": 0.04, "onset_of_direct_absorption_at_10_per_μm_eV": 3.73, "direct_absorption_at_589_nm_per_μm": 0, "efficiency_of_an_ideal_solar_cell_0.5_μm_thick_by_direct_absorption_percent": 0.6}, "structure": {"cell": {"a": 6.794, "b": 7.845, "c": 8.055, "alpha": 70.3, "beta": 66.03, "gamma": 66.89}, "sites": [["C", "2i", 0.0447, 0.2967, 0.2579], ["C", "2i", 0.0544, 0.9897, 0.5634], ["C", "2i", 0.0573, 0.8345, 0.7168], ["C", "2i", 0.1531, 0.2805, 0.3811], ["C", "2i", 0.1591, 0.1291, 0.5312], ["C", "2i", 0.3294, 0.7254, 0.0756], ["C", "2i", 0.3616, 0.2396, 0.6324], ["C", "2i", 0.4384, 0.6689, 0.2259], ["C", "2i", 0.4549, 0.1853, 0.79], ["H", "2i", 0.0436, 0.4159, 0.1399], ["H", "2i", 0.1391, 0.8219, 0.8126], ["H", "2i", 0.194, 0.8593, 0.0857], ["H", "2i", 0.2317, 0.3865, 0.3566], ["H", "2i", 0.234, 0.3789, 0.6312], ["H", "2i", 0.2574, 0.6179, 0.0869], ["H", "2i", 0.3115, 0.6519, 0.3634], ["H", "2i", 0.3194, 0.1731, 0.9226], ["H", "2i", 0.4523, 0.7441, 0.9368], ["H", "2i", 0.4194, 0.9545, 0.2115], ["H", "2i", 0.4328, 0.4697, 0.7812], ["H", "2i", 0.4958, 0.2455, 0.498], ["O", "2i", 0.26, 0.1002, 0.6562]], "relaxed_in": "r²SCAN+rVV10", "starting_structure": "a measured one from the Crystallography Open Database"}, "ground_state": {"method": "r²SCAN+rVV10", "program": "dft", "energy_above_hull_meV_per_atom": 119, "magnetic_order": "none"}, "notes_on_the_results": {"notes": ["Every transition is moved up by 0.68 eV, which makes the least direct gap 3.67 eV, as in HSE06. The band gap in HSE06 is 3.63 eV, and without phonons nothing is absorbed between the two.", "The transition across r²SCAN+rVV10's least direct gap, at the zone-boundary point k = (0.5, 0.5, 0), is allowed: its Kane energy 2|p|²/m is 1.30 eV, as a mean over polarisations.", "Some polarisation reaches 1 per μm at 3.67 eV, and at 5.41 eV all of them do, a spread of 1.74 eV. The first polarisation lies at 26° from a and the last at 59° from c, 88° apart.", "Up to 11 eV, the mean ε₂, smoothed by 0.1 eV, has peaks of 2.9 at 4.5 eV, 4.0 at 5.4 eV, 1.5 at 5.8 eV and 2.1 at 6.8 eV.", "The remaining notes are on the crystal's structure and ground state.", "Its volume ends 7% smaller than in the measured structure from which it began. The calculation leaves out thermal and zero-point expansion."]}, "run_times": {"this_property": ["HSE06 single point with band energies (44 atoms, 36 k-points, bands at 6 k-points): 26 s on 16 vCPUs (AMD EPYC).", "r²SCAN+rVV10 single point with independent-particle optics (44 atoms, 48 k-points, 149 bands, k·p interpolation between the k-points): 29 s on 16 vCPUs (AMD EPYC).", "r²SCAN+rVV10 single point with independent-particle optics (44 atoms, 48 k-points, 1 k-point for the optics, 59 empty bands): 20 s on 16 vCPUs (AMD EPYC).", "Together these used 20 vCPU-minutes."]}}